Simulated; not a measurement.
{"series": "P in place of Rh at the grain boundaries of RhAl (CsCl type)", "what_changes": "the boundary", "about": "These values are gathered from the members' own records, and the series may have further members that aren't given here. A pair of members is compared in the methods that have both. The methods disagree on it if two put it in opposite orders, each by more than any stated margin, and it's otherwise too close to tell if one is within that margin. Signs are counted likewise. A percentage is null where the mean size is within the margin. Agreement between methods doesn't show that they're right.", "quantities": [{"quantity": "segregation energy, in eV: the guest's lowest form at the boundary less its lowest in the bulk, so negative where it's bound", "methods_and_checks": ["r²SCAN relaxations, from a learned potential's search, with the other methods as single points on those structures, scaled to their own lattices. They're at 0 K, with one guest in a small periodic cell. A guest is kept to its named sort of site, in the bulk too, though it may prefer another. In our tests on 6 cases in conducting compounds, twice the area moved the lowest segregation energy by 0.03 eV on average (3% of the mean size, and at most 0.05 eV), and the change in the work of separation by 0.02 eV on average (2% of the mean size, and at most 0.03 eV). Harder searches on other potentials found a form over 0.05 eV lower, in the bulk or at the boundary, in 1 of 20 random cases, and on the faces in 1 of 20. The wider cells were of NiAl, RuAl and TiN, the searches were in those, ZrN and TaN, and neither had a silicide or an antisite. Too few measurements could be compared to pass or fail our segregation energies in conducting compounds. Against the only one, a loosely measured free energy in NiAl, r²SCAN bound the guest too strongly, by 438% of the measured size."], "members": [{"member": "Σ3 (112)[1-10] symmetric tilt boundary", "r²SCAN": -1.34, "PBEsol": -1.24, "RPBE": -1.17}, {"member": "Σ5 (310)[001] symmetric tilt boundary", "r²SCAN": -2.61, "PBEsol": -2.35, "RPBE": -2.21}, {"member": "Σ3 (111)[1-10] symmetric tilt boundary", "r²SCAN": -2.2, "PBEsol": -2.1, "RPBE": -1.89}], "agreement": {"margin": 0.05, "all methods": {"on_each_member's_sign": {"agree": 3, "disagree": 0}, "on_each_pair's_order": {"agree": 3, "disagree": 0}}, "PBEsol against r²SCAN": {"on_each_member's_sign": {"agree": 3, "disagree": 0}, "on_each_pair's_order": {"agree": 3, "disagree": 0}, "mean_difference": 0.153, "mean_absolute_difference_as_percent_of_the_mean_size": 7.5, "mean_absolute_difference_in_changes_between_members_as_percent_of_their_mean_size": 12.6}, "RPBE against r²SCAN": {"on_each_member's_sign": {"agree": 3, "disagree": 0}, "on_each_pair's_order": {"agree": 3, "disagree": 0}, "mean_difference": 0.293, "mean_absolute_difference_as_percent_of_the_mean_size": 14.3, "mean_absolute_difference_in_changes_between_members_as_percent_of_their_mean_size": 18.1}}}, {"quantity": "change in the ideal work of separation, in eV for each guest, when the boundary is parted into two free faces, with the guest in its lowest form on or just under either face", "methods_and_checks": ["r²SCAN relaxations, from a learned potential's search, with the other methods as single points on those structures, scaled to their own lattices. They're at 0 K, with one guest in a small periodic cell. A guest is kept to its named sort of site, in the bulk too, though it may prefer another. In our tests on 6 cases in conducting compounds, twice the area moved the lowest segregation energy by 0.03 eV on average (3% of the mean size, and at most 0.05 eV), and the change in the work of separation by 0.02 eV on average (2% of the mean size, and at most 0.03 eV). Harder searches on other potentials found a form over 0.05 eV lower, in the bulk or at the boundary, in 1 of 20 random cases, and on the faces in 1 of 20. The wider cells were of NiAl, RuAl and TiN, the searches were in those, ZrN and TaN, and neither had a silicide or an antisite. Too few measurements could be compared to pass or fail our changes to cohesion in conducting compounds. r²SCAN had the right sign for 0 of 2 guests that mechanical tests find to strengthen NiAl's boundaries, or for 2 of 2 with the guest left where the cut finds it. No other compound was checked."], "members": [{"member": "Σ3 (112)[1-10] symmetric tilt boundary", "r²SCAN": -2.9, "PBEsol": -2.71, "RPBE": -2.35}, {"member": "Σ5 (310)[001] symmetric tilt boundary", "r²SCAN": -1.61, "PBEsol": -1.58, "RPBE": -1.38}, {"member": "Σ3 (111)[1-10] symmetric tilt boundary", "note": "So its faces are metastable, and the value of a guest that disturbs them is unsure by up to about 0.3 eV. ", "r²SCAN": -2.78, "PBEsol": -2.62, "RPBE": -2.38}], "agreement": {"margin": 0.05, "all methods": {"on_each_member's_sign": {"agree": 3, "disagree": 0}, "on_each_pair's_order": {"agree": 2, "disagree": 0, "too_close_to_tell": 1}}, "PBEsol against r²SCAN": {"on_each_member's_sign": {"agree": 3, "disagree": 0}, "on_each_pair's_order": {"agree": 3, "disagree": 0}, "mean_difference": 0.127, "mean_absolute_difference_as_percent_of_the_mean_size": 5.2, "mean_absolute_difference_in_changes_between_members_as_percent_of_their_mean_size": 12.4}, "RPBE against r²SCAN": {"on_each_member's_sign": {"agree": 3, "disagree": 0}, "on_each_pair's_order": {"agree": 2, "disagree": 0, "too_close_to_tell": 1}, "mean_difference": 0.393, "mean_absolute_difference_as_percent_of_the_mean_size": 16.2, "mean_absolute_difference_in_changes_between_members_as_percent_of_their_mean_size": 24.8}}}]}